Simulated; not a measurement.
{"formula": "MoPt12Ga3", "space_group": "P4/mmm", "property": "magnetic moments under pressure", "method": {"name": "r²SCAN, from cells of slightly less and more volume with the shape and atoms relaxed, at 0 K", "program": "dft", "known_error": "In our tests of r²SCAN on three strongly magnetic metals, the net moment's fall with pressure was within 12% of the measured one in two of them, but three times too small in YFe₂, and in 29 crystals whose d ln m/d ln V was 1 or more, another meta-GGA found no magnetic order in half, and typically differed by a factor of two in the rest."}, "notes": ["The values leave out spin–orbit coupling.", "The remaining notes are on the crystal's structure and ground state.", "r²SCAN can give a metal moments that are too large, or that the real one lacks, and can choose the wrong order."], "caution": "The crystal's structure or ground state is in some doubt; see the notes after the results.", "values": {"log_moment_slope_with_log_volume": 1.94, "hydrostatic_bulk_modulus_GPa": 243}, "structure": {"cell": {"a": 3.921, "c": 15.661}, "sites": [["Mo", "1a", 0, 0, 0], ["Pt", "1c", 0.5, 0.5, 0], ["Pt", "1d", 0.5, 0.5, 0.5], ["Pt", "2h", 0.5, 0.5, 0.2486], ["Pt", "4i", 0, 0.5, 0.1229], ["Pt", "4i", 0, 0.5, 0.3755], ["Ga", "1b", 0, 0, 0.5], ["Ga", "2g", 0, 0, 0.2584]], "relaxed_in": "r²SCAN", "starting_structure": "a calculated one from the Alexandria database"}, "ground_state": {"method": "r²SCAN", "program": "dft", "energy_above_hull_meV_per_atom": 17, "magnetic_order": "ferromagnetic", "kind_of_order_is_decided_in_this_method": false}, "notes_on_the_results": {"notes": ["With 2% less and more volume (steps of 0.02 in ln V), and the shape and atoms relaxed, in the same magnetic order, the pressure changes by +5.13 and −4.58 GPa, which is a bulk modulus of 243 GPa. Each 1% of volume changes a by 0.33% and c by 0.34%.", "The integral of the spin density's size, which is 0.06 μB per atom, changes by −3.79% when squeezed and by +3.99% when stretched, so d ln m/d ln V is 1.94. The net moment changes by −0.016 and +0.017 μB per formula unit.", "The remaining notes are on the crystal's structure and ground state.", "The magnetic order is undecided, since the lowest states are too close to rank with confidence."]}, "run_times": {"this_property": ["r²SCAN relaxation in a fixed cell, 5 runs (16 atoms, 392 k-points, spin-polarised): from 28 s to 92 s (both of those: 3 steps) on 16 vCPUs, summing to 5.2 min."]}}